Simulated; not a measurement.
{"formula": "AgCl", "space_group": "Fm-3m", "property": "dielectric response", "method": {"name": "r²SCAN perturbation theory, at 0 K", "program": "our DFT code", "known_error": "In our tests against measurements, in r²SCAN, electronic permittivities under 5, in transition metals' compounds, were typically 10% off (4 crystals), and static ones under 20 were 4% off (85, mostly measured at room temperature)."}, "notes": ["In our tests on crystals that have gaps under 1.5 eV and no Pb or Bi, the electronic permittivity was up to 40% off.", "The indices and the reflectance, at normal incidence, hold well below the gap and above the vibrations, and the polarisability is by Clausius and Mossotti's relation.", "The listed frequencies are harmonic, at Γ and transverse, with each degenerate set given once. Stability away from Γ wasn't calculated.", "The remaining notes are on the crystal's structure and ground state.", "r²SCAN puts Cu's and Ag's filled d levels too high, so such a compound's gap is typically 1 to 2 eV too narrow, and can close."], "caution": "The crystal's structure or ground state is in some doubt; see the notes after the results.", "structure": {"cell": {"a": 5.546}, "sites": [["Ag", "4a", 0, 0, 0], ["Cl", "4b", 0.5, 0.5, 0.5]], "relaxed_in": "r²SCAN", "starting_structure": "a measured one from the Crystallography Open Database"}, "values": {"static_permittivity": 11.0, "electronic_permittivity": 4.52, "ionic_permittivity": 6.45, "refractive_index": 2.13, "principal_refractive_indices": [2.127, 2.127, 2.127], "birefringence": 0.0, "reflectance_below_the_gap": 0.13, "electronic_polarisability_Å3_per_formula_unit": 5.5, "static_permittivity_tensor": [[11.0, 0, 0], [0, 11.0, 0], [0, 0, 11.0]], "electronic_permittivity_tensor": [[4.52, 0, 0], [0, 4.52, 0], [0, 0, 4.52]], "born_charges_e": [{"site": "Ag", "mean": 1.41}, {"site": "Cl", "mean": -1.41}], "infrared_active_frequencies_cm-1": [115], "permittivity_that_each_adds": [6.45], "other_optical_frequencies_cm-1": [], "highest_polar_longitudinal_frequency_cm-1": 179}, "measured": ["The measured highest zone-centre phonon that isn't an LO mode is 119 cm⁻¹, at 25 K, from reflection spectra, on a bulk crystal (Strimer and co-authors).", "The measured static permittivity is 9.55, at 2 K (quoted on the web site ucl.ac.uk).", "Another published value of the static permittivity is 11.15, at room temperature (quoted by Young and Frederikse, Journal of Physical and Chemical Reference Data, 1973).", "The measured electronic permittivity is 4 (quoted by Lorin et al., arXiv:2009.08699, 2020).", "The measured refractive index is 1.978, for light of 10.5 μm, at 23.9 °C (quoted by Ballard et al., University of Michigan Report 2389-11-S, 1959).", "A measured frequency includes anharmonicity, which a harmonic one leaves out, and a mode that the measurement doesn't see can lie higher.", "A static permittivity can change greatly with temperature where a phonon is soft.", "An index that is measured with visible or near-infrared light lies above its long-wavelength limit, and the more so the nearer the light is to the gap.", "Measured: electronic permittivity 4.04 (NaCl type).", "Measured: electronic permittivity 4.", "Measured: electronic permittivity 4 (NaCl type, infrared reflectivity oscillator fit).", "Measured: highest zone-centre phonon 105 cm⁻¹ (290 K, far-infrared reflection).", "Measured: refractive index 2.07 (chlorargyrite, at 589 nm, cubic).", "Measured: refractive index 2 (rounded).", "Measured: refractive index 2.071 (chlorargyrite, at 589 nm).", "Measured: static permittivity 11.2 (298 K).", "Measured: static permittivity 12.3 (at 2 MHz).", "Measured: zone-centre LO phonon 196 cm⁻¹ (NaCl type)."], "ground_state": {"method": "r²SCAN", "program": "our DFT code", "energy_above_hull_meV_per_atom": 0, "magnetic_order": "none"}, "notes_on_the_results": {"notes": ["The ions' part of the static permittivity comes from the vibration at 115 cm⁻¹, whose kinetic energy is 75% Cl and 25% Ag.", "The structure's symmetry forbids piezoelectricity.", "The remaining notes are on the crystal's structure and ground state.", "Only estimates put some other structures of this formula higher, so one may still be lower. They rest partly on a stored DFT result in VASP's r²SCAN+rVV10, shifted by a fit to the scale of our DFT code's r²SCAN, and partly on structures that a learned potential relaxed, and DFT didn't."]}, "run_times": {"this_property": ["Our DFT code, r²SCAN DFPT Γ-point phonons, permittivity and Born charges with their ground state (2 atoms, 6×6×6 k-mesh, further k-points of its own for the field's response): 16 s on 4 vCPUs (Intel Xeon)."]}}